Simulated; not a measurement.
{"formula": "Fe3Ru", "space_group": "Pmmn", "property": "electric field gradients and quadrupole couplings", "method": {"name": "r²SCAN", "program": "dft", "known_error": "In our tests on 74 crystals, none a known magnet or with a U, 83 quadrupole couplings lay typically 10% from the measured ones, but small ones can be far off, and in four salts with nearly degenerate d orbitals Fe's Mössbauer splittings were mostly 1.6 to 3 times too large."}, "notes": ["The gradients are for atoms at rest. Vzz is the tensor's principal value of largest size. A coupling is the size of eQVzz/h, for the isotope's tabulated quadrupole moment Q (Stone, IAEA, INDC(NDS)-0833, 2021). A site's number counts its element's sites in the structure's order.", "The gradients are those of the magnetic state, whose order, uneven filling of the orbitals or slight distortion can give a site a gradient or an asymmetry that the structure's symmetry forbids. Where it makes a site's atoms differ, the largest is given. An NQR line leaves out the hyperfine field of that order, which would split it.", "The remaining notes are on the crystal's structure and ground state.", "r²SCAN puts the magnetic metals Cr, Fe and Co too low in energy beside many of their compounds, so one that has been made can seem unstable, most of all where that element is among its competing phases.", "r²SCAN can give a metal moments that are too large, or that the real one lacks, and can choose the wrong order."], "caution": "Some of these results are doubtful; see the notes after them.", "structure": {"origin_choice": 2, "cell": {"a": 4.276, "b": 5.005, "c": 4.665}, "sites": [["Fe", "2a", 0.25, 0.25, 0.163], ["Fe", "4e", 0.25, 0.0082, 0.6418], ["Ru", "2b", 0.25, 0.75, 0.1227]], "relaxed_in": "r²SCAN", "starting_structure": "a calculated one from the Alexandria database"}, "values": {"sites": {"Fe1": {"Vzz_1e21_V_per_m2": -1.94, "asymmetry": 0.97}, "Fe2": {"Vzz_1e21_V_per_m2": -0.52, "asymmetry": 0.87}, "Ru": {"Vzz_1e21_V_per_m2": -2.4, "asymmetry": 0.47, "Vzz_axis": "along a", "isotope": "101Ru", "quadrupole_coupling_size_MHz": 26.7, "highest_NQR_line_MHz": 7.7}}}, "ground_state": {"method": "r²SCAN", "program": "dft", "energy_above_hull_meV_per_atom": 150, "magnetic_order": "antiferromagnetic"}, "notes_on_the_results": {"notes": ["By Löwdin's projections, Ru's d orbitals hold 7.56 electrons, and dxy + dx²−y² − (dxz + dyz)/2 − dz² is −0.09, with z along the axis of Vzz. These counts move charge from anions to cations, so they compare only between sites with like neighbours, and to about 0.03 electron. A positive imbalance makes Vzz more positive, but uneven p orbitals, which aren't counted, often outweigh it.", "At Fe1 and Fe2, a coarser mesh of k-points may change the gradient by up to a quarter, or by 0.04 × 10²¹ V/m² where it is small.", "Where the asymmetry is near 1, Vzz's sign and axis say little."]}, "run_times": {"this_property": ["r²SCAN single point with electric field gradients, 2 runs (16 atoms, spin-polarised): 22 s (448 k-points) and 49 s (900 k-points) on 16 vCPUs (AMD EPYC).", "r²SCAN single point (16 atoms, 448 k-points, spin-polarised): 37 s on 16 vCPUs (AMD EPYC).", "Together these used 29 vCPU-minutes."]}}